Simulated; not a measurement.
{"formula": "Co2In2O7", "space_group": "I4_1/amd", "property": "magnetic ground state among collinear orders", "method": {"name": "r²SCAN+U (U = 2.3 eV on Co)", "program": "dft", "known_error": "On oxides and halides with a U in our tests, it told rightly whether a magnet has a net moment or is an antiferromagnet in 158 of 184, missed measured ordered moments by 0.3 μB on average, and gave an order to 10 of 11 that really have none. Its competing phases and elements may have used one too. Put on one zero, their energies agreed within 0.13 meV per atom in nine of ten, but about one magnetic run in fifty ended in another state."}, "notes": ["The moments are spins alone, and a site's is that within a sphere whose radius is about 0.4 of its atom's shortest bond.", "In our tests on oxides, the gap in r²SCAN with a U missed measured ones by 0.5 eV on average, and was about as often too wide as too narrow.", "With a U, an order of the d orbitals can distort a crystal far more than it really does."], "caution": "Some of these results are doubtful; see the notes after them.", "structure": {"origin_choice": 2, "cell": {"a": 6.836, "c": 9.549}, "sites": [["Co", "8c", 0, 0, 0], ["In", "8d", 0, 0, 0.5], ["O", "4b", 0, 0.25, 0.375], ["O", "8e", 0, 0.25, 0.0822], ["O", "16g", 0.2034, 0.4534, 0.875]], "relaxed_in": "r²SCAN+U (U = 2.3 eV on Co)", "starting_structure": "a calculated one from the Materials Project"}, "values": {"magnetic_order": "antiferromagnetic", "kind_of_order_is_decided_in_this_method": true, "net_moment_μB_per_formula_unit": 0.0, "site_moments_μB": {"Co": [1.05, -1.05]}, "list_of_orders": [{"order": "the ground state's order (spins opposed in half of the Co–Co pairs at 3.40 Å, all at 3.42 Å, none at 5.87 Å and half at 5.91 Å)", "energy_meV_per_magnetic_atom": -11.8}, {"order": "spins opposed in half of the Co–Co pairs at 3.40 Å, all at 3.42 Å, all at 5.87 Å and half at 5.91 Å", "energy_meV_per_magnetic_atom": -11.5}, {"order": "spins opposed in 3/4 of the Co–Co pairs at 3.40 Å, half at 3.42 Å, half at 5.87 Å and 1/4 at 5.91 Å", "energy_meV_per_magnetic_atom": -9.6}, {"order": "spins opposed in all of the Co–Co pairs at 3.40 Å, none at 3.42 Å, none at 5.87 Å and all at 5.91 Å", "energy_meV_per_magnetic_atom": -8.1}, {"order": "parallel spins", "energy_meV_per_magnetic_atom": 0}]}, "ground_state": {"method": "r²SCAN+U", "program": "dft", "energy_above_hull_meV_per_atom": 73}, "notes_on_the_results": {"notes": ["By their coarse meshes of k-points, the list's energies can be several meV off.", "The crystal's relaxation began in space group Fd-3m with 22 atoms in the primitive cell, and didn't keep that symmetry.", "Spins are opposed in half of the Co–Co pairs at 3.40 Å and in all at 3.42 Å. The spins form (111) layers 1.1 Å apart, two up and two down. In the usual cubic axes of the undistorted crystal, they are (210) layers.", "This is the lowest state found from 14 collinear starts. The list's distances and energies, per Co, are from rougher runs with fewer k-points, on the structure relaxed from parallel spins. With the full k-points, and relaxed only where that promised a gain, this state lies 11.8 meV per Co below parallel spins. Relaxing this order promised next to no gain, so its structure is the one to which the parallel start relaxed. The list leaves out further states, from −7.8 up.", "The electrons with a U may settle in several states, and this is the lowest that a search found in this cell. The orbitals with a U have less symmetry than the starting structure, and the atoms were free to follow. A run that starts from free atoms' orbitals, with high parallel spins, ends instead in a metal with moments of 2.3 μB. That lies 121 meV per atom above the lowest state that a search of the orbitals finds, with both on a starting guess that a learned potential had relaxed and DFT hadn't."]}}